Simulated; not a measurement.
{"formula": "HfPd3", "space_group": "P6_3/mmc", "property": "shifts of the vibrations at Γ with pressure", "method": {"name": "harmonic modes at Γ, from force constants by perturbation theory in r²SCAN, in cells with 2% less and more volume, with the shape and atoms relaxed", "program": "The DFT code, with our own scripts for the modes and their slopes", "known_error": "In our only test on a metal, Sb, the slope was nearly twice the measured one, while in 14 insulators without moments, half of 62 measured slopes, all under 10 cm⁻¹ per GPa, were met within 0.4."}, "notes": ["A Grüneisen parameter is −d ln ν/d ln V, and a slope is that times the frequency over the bulk modulus, both at zero pressure and 0 K.", "In our tests, two codes' Grüneisen parameters differed by up to 0.15 for lines above 170 cm⁻¹, and mostly by up to 0.4 for those from 90 to 150, and none under 90 was compared. For a line near 90 cm⁻¹ that pressure softens fast, they were −5.9 and −4.4.", "In our tests on 20 non-magnetic metals in r²SCAN, 1.5 times the k-points along each axis changed the highest line's Grüneisen parameter by 3% or less in 18, and by 10 and 14% in the other two.", "The k-points can move a metal's low modes far: in our tests a denser mesh raised one by half in one metal, and made a large imaginary one real in another.", "The values leave out spin–orbit coupling."], "caution": "Some of these results are doubtful; see the notes after them.", "values": {"highest_mode_slope_cm-1_per_GPa": 2.7, "highest_mode_gruneisen_parameter": 2.4, "least_gruneisen_parameter_of_modes_from_50_cm-1": 1.8, "modes": [{"frequency_cm-1": 67, "symmetry": "E2u", "allowed_in": "neither Raman nor infrared", "gruneisen_parameter": 2.2, "slope_cm-1_per_GPa": 0.8, "kinetic_energy_and_motion": "Pd 59%, Hf 41%"}, {"frequency_cm-1": 77, "symmetry": "A2u", "allowed_in": "infrared", "gruneisen_parameter": 2.8, "slope_cm-1_per_GPa": 1.1, "kinetic_energy_and_motion": "Hf 91%"}, {"frequency_cm-1": 79, "symmetry": "E2g", "allowed_in": "Raman", "gruneisen_parameter": 1.8, "slope_cm-1_per_GPa": 0.7, "kinetic_energy_and_motion": "Hf 56%, Pd 44%"}, {"frequency_cm-1": 82, "symmetry": "E1u", "allowed_in": "infrared", "gruneisen_parameter": 2.6, "slope_cm-1_per_GPa": 1.1, "kinetic_energy_and_motion": "Hf 89%"}, {"frequency_cm-1": 101, "symmetry": "B1u", "allowed_in": "neither Raman nor infrared", "gruneisen_parameter": 2.4, "slope_cm-1_per_GPa": 1.2, "kinetic_energy_and_motion": "Pd 100%"}, {"frequency_cm-1": 101, "symmetry": "E2u", "allowed_in": "neither Raman nor infrared", "gruneisen_parameter": 2.6, "slope_cm-1_per_GPa": 1.3, "kinetic_energy_and_motion": "Pd 56%, Hf 44%"}, {"frequency_cm-1": 108, "symmetry": "E1u", "allowed_in": "infrared", "gruneisen_parameter": 2.4, "slope_cm-1_per_GPa": 1.3, "kinetic_energy_and_motion": "Pd 95%"}, {"frequency_cm-1": 116, "symmetry": "B2u", "allowed_in": "neither Raman nor infrared", "gruneisen_parameter": 2.1, "slope_cm-1_per_GPa": 1.2, "kinetic_energy_and_motion": "Hf 94%"}, {"frequency_cm-1": 116, "symmetry": "E2g", "allowed_in": "Raman", "gruneisen_parameter": 2.3, "slope_cm-1_per_GPa": 1.4, "kinetic_energy_and_motion": "Pd 62%, Hf 38%"}, {"frequency_cm-1": 117, "symmetry": "A2u", "allowed_in": "infrared", "gruneisen_parameter": 2.9, "slope_cm-1_per_GPa": 1.8, "kinetic_energy_and_motion": "Hf 64%, Pd 36%"}, {"frequency_cm-1": 119, "symmetry": "E1u", "allowed_in": "infrared", "gruneisen_parameter": 2.4, "slope_cm-1_per_GPa": 1.5, "kinetic_energy_and_motion": "Pd 52%, Hf 48%"}, {"frequency_cm-1": 121, "symmetry": "A1u", "allowed_in": "neither Raman nor infrared", "gruneisen_parameter": 2.5, "slope_cm-1_per_GPa": 1.6, "kinetic_energy_and_motion": "Pd 100%"}, {"frequency_cm-1": 128, "symmetry": "E2u", "allowed_in": "neither Raman nor infrared", "gruneisen_parameter": 2.0, "slope_cm-1_per_GPa": 1.3, "kinetic_energy_and_motion": "Pd 94%"}, {"frequency_cm-1": 129, "symmetry": "A2g", "allowed_in": "neither Raman nor infrared", "gruneisen_parameter": 2.4, "slope_cm-1_per_GPa": 1.6, "kinetic_energy_and_motion": "Pd 100%"}, {"frequency_cm-1": 131, "symmetry": "B1g", "allowed_in": "neither Raman nor infrared", "gruneisen_parameter": 2.0, "slope_cm-1_per_GPa": 1.3, "kinetic_energy_and_motion": "Hf 100%"}, {"frequency_cm-1": 138, "symmetry": "E1u", "allowed_in": "infrared", "gruneisen_parameter": 2.1, "slope_cm-1_per_GPa": 1.5, "kinetic_energy_and_motion": "Pd 92%"}, {"frequency_cm-1": 151, "symmetry": "B1u", "allowed_in": "neither Raman nor infrared", "gruneisen_parameter": 2.4, "slope_cm-1_per_GPa": 1.8, "kinetic_energy_and_motion": "Pd 100%"}, {"frequency_cm-1": 153, "symmetry": "E1g", "allowed_in": "Raman", "gruneisen_parameter": 2.3, "slope_cm-1_per_GPa": 1.8, "kinetic_energy_and_motion": "Pd 100%"}, {"frequency_cm-1": 155, "symmetry": "E2u", "allowed_in": "neither Raman nor infrared", "gruneisen_parameter": 2.6, "slope_cm-1_per_GPa": 2.1, "kinetic_energy_and_motion": "Pd 95%"}, {"frequency_cm-1": 156, "symmetry": "B2u", "allowed_in": "neither Raman nor infrared", "gruneisen_parameter": 2.4, "slope_cm-1_per_GPa": 1.9, "kinetic_energy_and_motion": "Pd 97%"}, {"frequency_cm-1": 162, "symmetry": "B1g", "allowed_in": "neither Raman nor infrared", "gruneisen_parameter": 2.3, "slope_cm-1_per_GPa": 1.9, "kinetic_energy_and_motion": "Pd 100%"}, {"frequency_cm-1": 176, "symmetry": "E1u", "allowed_in": "infrared", "gruneisen_parameter": 2.65, "slope_cm-1_per_GPa": 2.4, "kinetic_energy_and_motion": "Pd 91%"}, {"frequency_cm-1": 183, "symmetry": "E2g", "allowed_in": "Raman", "gruneisen_parameter": 2.53, "slope_cm-1_per_GPa": 2.4, "kinetic_energy_and_motion": "Pd 94%"}, {"frequency_cm-1": 188, "symmetry": "A2u", "allowed_in": "infrared", "gruneisen_parameter": 2.78, "slope_cm-1_per_GPa": 2.7, "kinetic_energy_and_motion": "Pd 91%"}, {"frequency_cm-1": 197, "symmetry": "E2u", "allowed_in": "neither Raman nor infrared", "gruneisen_parameter": 2.52, "slope_cm-1_per_GPa": 2.5, "kinetic_energy_and_motion": "Pd 96%"}, {"frequency_cm-1": 199, "symmetry": "E1u", "allowed_in": "infrared", "gruneisen_parameter": 2.54, "slope_cm-1_per_GPa": 2.6, "kinetic_energy_and_motion": "Pd 94%"}, {"frequency_cm-1": 203, "symmetry": "B2u", "allowed_in": "neither Raman nor infrared", "gruneisen_parameter": 2.35, "slope_cm-1_per_GPa": 2.4, "kinetic_energy_and_motion": "Pd 98%"}, {"frequency_cm-1": 213, "symmetry": "A1g", "allowed_in": "Raman", "gruneisen_parameter": 2.31, "slope_cm-1_per_GPa": 2.5, "kinetic_energy_and_motion": "Pd 100%"}, {"frequency_cm-1": 215, "symmetry": "A2u", "allowed_in": "infrared", "gruneisen_parameter": 2.4, "slope_cm-1_per_GPa": 2.6, "kinetic_energy_and_motion": "Pd 99%"}, {"frequency_cm-1": 219, "symmetry": "B2u", "allowed_in": "neither Raman nor infrared", "gruneisen_parameter": 2.4, "slope_cm-1_per_GPa": 2.7, "kinetic_energy_and_motion": "Pd 99%"}], "bulk_modulus_GPa": 195, "percent_change_of_axes_for_1_percent_of_volume": {"a": 0.33, "c": 0.33}}, "structure": {"cell": {"a": 5.62, "c": 9.228}, "sites": [["Hf", "2a", 0, 0, 0], ["Hf", "2c", "1/3", "2/3", 0.25], ["Pd", "6g", 0.5, 0, 0], ["Pd", "6h", 0.8309, 0.6618, 0.25]], "relaxed_in": "r²SCAN", "starting_structure": "a measured one from the Crystallography Open Database"}, "ground_state": {"method": "r²SCAN", "program": "dft", "energy_above_hull_meV_per_atom": 0, "magnetic_order": "none"}, "notes_on_the_results": {"notes": ["If it's really a metal, free electrons largely hide the infrared lines.", "A separate calculation of its harmonic spectrum, by frozen waves, found no imaginary mode at its own wavevectors."]}, "run_times": {"this_property": ["r²SCAN relaxation in a fixed cell, 5 runs (16 atoms, 486 k-points): from 14 s (1 step) to 20 s (2 steps) on 16 vCPUs (AMD EPYC), summing to 85 s.", "r²SCAN DFPT Γ-point phonons with their ground state, 3 runs (16 atoms, 486 k-points): 78 min to 1.7 h each on 16 vCPUs, summing to 4.5 h.", "Together these used 72 vCPU-hours."]}}